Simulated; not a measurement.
{"material": "amorphous Hf₈₉Mg₁₁ oxide", "family": "amorphous high-κ oxides", "design": {"base": "Hf", "second": "Mg", "second_percent": 11, "third": null, "third_percent": 0, "fourth": null, "fourth_percent": 0, "nitrogen": 0}, "nominal_atomic_percent": {"Hf": 30.8, "Mg": 3.81, "O": 65.4}, "method": "One cell of this glass, which learned potentials quenched from the melt and DFT then relaxed. One cell's values scatter about the glass's. Springs kept the hot anions from pairing. So fast a quench leaves more disorder than a real glass has, and the composition may really crystallise or unmix. VASP then calculated the cells in r²SCAN+rVV10 at one k-point, without spin. A cell counts as relaxed if no force is over 0.15 eV/Å. A learned potential proposes how the ions follow a strain or a field, and directions in which it slides are pinned. That can leave one cell's modulus a fifth too high. The moduli are Voigt's averages, an upper bound. Neighbours are counted within 1.32 times the cation's usual distance to its three nearest anions, and their means are over the cations. The mean bond length averages each kind of bond's median. The formation energy is from the elements' crystals and molecules, whose runs had their own cutoff and k-meshes, with no correction. The electrons' responses are plain r²SCAN's. The spectrum is of independent electrons on a finer mesh, with the empty bands raised by HSE06's shift. Tauc's line is fitted where α is 30,000 to 200,000 per cm, and no gap is given where it ends well below the cells' lowest transitions. The index is at 633 nm, from ε∞ in a finite field, with that spectrum's dispersion.", "check_against_measurements": {"summary": "Against measurements on dense films and bulk glasses of oxides and oxynitrides, this method's mean error, and its root-mean-square error in a change, were: density 1% low and 5% (45 cases); Young's modulus 18% low and 21% (29 cases); index 1% high and 3% (34 cases); dielectric constant κ 3% low and 37% (76 cases); Tauc gap 13% low and 23% (31 cases, and 1 with no value). Over amorphous materials of all sorts, they were 1% high and 2% for 50 bond lengths, and 1% high and 13% for 53 coordination numbers. No formation energy or thermal conductivity was compared.", "properties": {"density": {"bar": "met", "least_change_taken_as_resolved": "12%"}, "Young's modulus": {"bar": "missed, with an error in a change of 21% (23% among films), against a bar of 11% and 64% for predicting no change", "least_change_taken_as_resolved": "26%"}, "refractive index": {"bar": "missed, with an error in a change of 4.1% among films, against a bar of 3.5% and 19% for predicting no change", "least_change_taken_as_resolved": "7%"}, "dielectric constant κ": {"bar": "missed, with an error in a change of 37% (45% among films), against a bar of 15% and 90% for predicting no change", "least_change_taken_as_resolved": "57%"}, "Tauc gap": {"bar": "missed, with an error in a change of 23%, against a bar of 9% and 39% for predicting no change", "least_change_taken_as_resolved": "26%"}, "mean bond length": {"bar": "missed, with an error in a change of 2.7% among films, against a bar of 2% and 22% for predicting no change", "least_change_taken_as_resolved": "4%"}, "mean coordination number": {"bar": "missed, with an error in a change of 13% (15% among films), against a bar of 10% and 69% for predicting no change", "least_change_taken_as_resolved": "17%"}}}, "atoms_in_the_cell": {"Hf": 31, "Mg": 4, "O": 66}, "density_g_per_cm3": 9.054, "youngs_modulus_gpa": 143.271, "mean_coordination": 6.229, "mean_bond_length_angstrom": 2.104, "formation_energy_ev_per_atom": -3.675, "static_dielectric_constant": 19.467, "refractive_index": 2.067, "tauc_gap_ev": 5.549, "bulk_modulus_gpa": 129.716, "shear_modulus_gpa": 54.438, "electronic_dielectric_constant": 4.151, "hse06_gap_between_levels_at_gamma_ev": 5.409, "failures": [], "structure_from_the_learned_potential": {"cubic_cell_side_angstrom": 10.727, "positions_angstrom": {"Hf": [[3.851, 4.581, 2.073], [9.19, 10.284, 2.239], [4.656, 0.59, 3.602], [6.738, 2.674, 2.467], [1.422, 8.056, 8.78], [9.302, 7.545, 10.623], [0.778, 4.84, 0.073], [4.688, 8.879, 5.92], [7.312, 0.649, 8.163], [5.973, 8.369, 2.243], [2.178, 6.082, 5.807], [3.09, 7.553, 0.945], [1.355, 10.079, 3.673], [2.184, 1.582, 1.531], [8.5, 3.216, 9.964], [9.694, 6.065, 7.65], [3.52, 4.99, 9.098], [5.239, 5.934, 4.533], [6.278, 6.152, 10.002], [10.336, 0.082, 9.455], [0.271, 7.038, 2.607], [7.863, 5.632, 2.201], [5.39, 3.37, 7.159], [5.474, 1.856, 10.608], [2.18, 0.001, 6.699], [2.437, 1.959, 9.16], [2.336, 2.973, 4.813], [7.308, 8.333, 7.695], [4.441, 9.527, 9.275], [8.059, 1.479, 5.155], [10.131, 4.489, 4.517]], "Mg": [[8.128, 6.956, 5.068], [10.148, 9.374, 6.035], [9.981, 2.479, 2.261], [10.444, 2.862, 7.291]], "O": [[2.369, 6.507, 9.883], [9.324, 0.144, 0.377], [8.541, 1.318, 3.16], [7.314, 7.242, 0.862], [3.911, 10.688, 5.504], [5.953, 4.644, 5.785], [3.392, 4.829, 4.216], [5.964, 0.107, 9.676], [4.467, 5.769, 0.186], [5.716, 7.868, 9.006], [4.777, 8.709, 0.664], [1.69, 3.966, 9.148], [3.3, 8.726, 7.557], [6.012, 4.641, 2.958], [3.432, 0.41, 8.302], [9.871, 5.958, 1.121], [10.188, 3.357, 0.428], [1.031, 4.186, 5.931], [10.656, 6.413, 9.525], [6.325, 7.531, 5.984], [7.512, 2.171, 0.678], [9.781, 8.389, 1.656], [8.376, 9.662, 8.777], [1.123, 1.552, 7.669], [9.146, 1.578, 8.661], [9.499, 4.216, 8.442], [2.366, 3.612, 0.914], [5.194, 9.328, 3.877], [1.515, 9.213, 5.451], [5.582, 0.992, 1.868], [1.735, 5.958, 1.589], [3.754, 7.223, 5.218], [3.728, 2.703, 6.236], [6.719, 2.537, 9.011], [1.773, 8.422, 2.379], [2.669, 8.97, 10.143], [9.251, 6.265, 3.549], [9.48, 2.756, 5.554], [3.425, 2.486, 3.091], [8.507, 10.674, 6.283], [0.861, 6.821, 7.171], [0.599, 9.741, 7.774], [6.186, 1.837, 4.224], [4.321, 6.717, 2.49], [0.803, 6.18, 4.335], [10.714, 8.83, 9.996], [2.984, 0.027, 2.594], [4.204, 3.018, 9.093], [10.132, 9.521, 3.969], [9.008, 7.854, 6.612], [7.567, 4.808, 0.186], [1.598, 1.067, 4.969], [7.382, 9.637, 2.33], [3.386, 5.329, 7.211], [3.547, 1.157, 0.096], [5.624, 5.018, 8.551], [5.156, 3.387, 1.14], [5.947, 9.839, 7.323], [0.452, 0.754, 2.335], [6.822, 6.925, 3.516], [8.976, 5.347, 5.965], [8.563, 3.846, 2.935], [6.717, 1.899, 6.659], [1.076, 1.144, 10.418], [0.677, 3.375, 3.37], [8.125, 6.804, 8.916]]}}, "structure_relaxed_by_dft": {"cubic_cell_side_angstrom": 10.704, "positions_angstrom": {"Hf": [[3.847, 4.571, 2.067], [9.174, 10.258, 2.243], [4.649, 0.585, 3.601], [6.719, 2.663, 2.469], [1.43, 8.046, 8.752], [9.269, 7.535, 10.583], [0.762, 4.834, 0.075], [4.673, 8.865, 5.907], [7.294, 0.644, 8.149], [5.959, 8.344, 2.237], [2.178, 6.072, 5.785], [3.081, 7.541, 0.945], [1.364, 10.054, 3.669], [2.174, 1.572, 1.524], [8.485, 3.2, 9.94], [9.676, 6.054, 7.634], [3.505, 4.981, 9.083], [5.236, 5.929, 4.524], [6.258, 6.144, 9.984], [10.31, 0.075, 9.434], [0.265, 7.037, 2.603], [7.855, 5.62, 2.188], [5.37, 3.364, 7.152], [5.464, 1.856, 10.582], [2.178, 0.016, 6.687], [2.424, 1.962, 9.144], [2.329, 2.971, 4.794], [7.287, 8.311, 7.672], [4.43, 9.512, 9.268], [8.04, 1.472, 5.157], [10.1, 4.478, 4.497]], "Mg": [[8.125, 6.961, 5.052], [10.136, 9.34, 6.024], [9.954, 2.466, 2.252], [10.44, 2.88, 7.266]], "O": [[2.36, 6.5, 9.862], [9.294, 0.138, 0.38], [8.521, 1.315, 3.16], [7.284, 7.23, 0.864], [3.901, 10.675, 5.494], [5.94, 4.627, 5.771], [3.376, 4.822, 4.211], [5.957, 0.107, 9.658], [4.453, 5.757, 0.191], [5.697, 7.859, 8.985], [4.769, 8.7, 0.655], [1.677, 3.959, 9.128], [3.284, 8.705, 7.55], [5.999, 4.634, 2.949], [3.423, 0.409, 8.288], [9.849, 5.945, 1.12], [10.163, 3.339, 0.434], [1.026, 4.173, 5.918], [10.629, 6.403, 9.505], [6.313, 7.511, 5.965], [7.494, 2.166, 0.677], [9.746, 8.371, 1.632], [8.36, 9.635, 8.763], [1.119, 1.557, 7.648], [9.125, 1.571, 8.645], [9.486, 4.207, 8.431], [2.363, 3.604, 0.901], [5.188, 9.303, 3.881], [1.529, 9.18, 5.449], [5.561, 0.997, 1.866], [1.732, 5.95, 1.578], [3.751, 7.208, 5.207], [3.712, 2.684, 6.227], [6.702, 2.541, 8.989], [1.778, 8.405, 2.373], [2.653, 8.96, 10.131], [9.231, 6.263, 3.538], [9.462, 2.75, 5.543], [3.427, 2.481, 3.082], [8.491, 10.634, 6.267], [0.866, 6.804, 7.155], [0.596, 9.729, 7.755], [6.174, 1.822, 4.218], [4.321, 6.716, 2.487], [0.802, 6.157, 4.32], [10.687, 8.806, 9.962], [2.979, 0.032, 2.587], [4.194, 3.011, 9.067], [10.13, 9.441, 3.952], [8.997, 7.835, 6.612], [7.559, 4.805, 0.172], [1.589, 1.063, 4.952], [7.363, 9.62, 2.359], [3.382, 5.293, 7.187], [3.539, 1.157, 0.09], [5.606, 5.01, 8.535], [5.144, 3.383, 1.13], [5.933, 9.824, 7.305], [0.443, 0.74, 2.335], [6.816, 6.908, 3.51], [8.956, 5.34, 5.946], [8.554, 3.839, 2.932], [6.708, 1.903, 6.646], [1.065, 1.137, 10.4], [0.678, 3.358, 3.352], [8.095, 6.778, 8.888]]}}, "run_times": ["melt and quench on the learned potential PET-MAD-S 1.6 (with VASP's single points, to correct its pressure), 6 runs (99 to 101 atoms): 2,919 to 16,110 s each on 4 vCPUs (AMD EPYC, Intel Xeon).", "r²SCAN+rVV10 relaxation in VASP, 6 runs (99 to 101 atoms): 345 to 684 s each on 16 vCPUs (AMD EPYC, Intel Xeon).", "r²SCAN response to a field in VASP, 4 runs (99 to 101 atoms): 1,094 to 2,966 s each on 16 vCPUs (AMD EPYC, Intel Xeon).", "r²SCAN+rVV10 force constants in VASP, 4 runs (99 to 101 atoms): 658 to 938 s each on 16 vCPUs (AMD EPYC).", "r²SCAN+rVV10 elastic constants in VASP, 6 runs (99 to 101 atoms): 872 to 1,685 s each on 16 vCPUs (AMD EPYC, Intel Xeon).", "HSE06 levels in VASP, 4 runs (99 to 101 atoms): 220 to 471 s each on 16 vCPUs (AMD EPYC).", "r²SCAN optical spectrum in VASP, 4 runs (99 to 101 atoms): 482 to 913 s each on 16 vCPUs (AMD EPYC, Intel Xeon)."]}